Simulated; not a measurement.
{"formula": "Sr2GaWO6", "space_group": "P2_1/c", "property": "dielectric response", "method": {"name": "r²SCAN+U (U = 3 eV on W) finite displacements for the vibrations and the Born charges, by forces and Berry phases, and HSE06 perturbation theory for the electronic permittivity, at 0 K, in its magnetic order", "program": "dft", "known_error": "In our tests of this method on magnetic insulators in which HSE06 gave a value, most of them with a U, the electronic permittivity was typically 5% from the measured one (12 crystals, whose mean errors reached 10%), and the static one typically 7% (15, many measured at room temperature, whose mean errors reached 21%), but no tested crystal had a moment on a 4d or 5d metal."}, "notes": ["Perturbation theory here doesn't take r²SCAN with spin, so the electronic permittivity is HSE06's, on the same structure.", "The indices and the reflectance, at normal incidence, hold well below the gap and above the vibrations, and the polarisability is by Clausius and Mossotti's relation. A single permittivity is a mean over directions, and the single index and the reflectance follow from the mean electronic permittivity. The principal indices are listed lowest first, and the birefringence is their spread.", "Tensors have x along a and y in the plane of a and b, and a Born tensor is that of the atom at its site's listed position, with a row for each direction of the field. An element's sites are numbered in the structure's order.", "The listed frequencies are harmonic, at Γ and transverse, with each degenerate set given once. Stability away from Γ wasn't calculated.", "The values leave out spin–orbit coupling.", "The remaining notes are on the crystal's structure and ground state.", "The gap in r²SCAN+U may be too narrow, but a U on Mo or W can also open a gap in a crystal that is really a metal.", "The magnetic orders were compared without spin–orbit coupling, which is strong on W, and can change which is lowest.", "r²SCAN+U can choose the wrong magnetic order, or give one to a crystal that really has none.", "A U can give moments to a compound with one d electron that really has none, as it does the metal SrVO₃, and VO₂, whose ions really pair."], "caution": "Some of these results are doubtful; see the notes after them.", "values": {"static_permittivity": 24.7, "electronic_permittivity": 4.45, "ionic_permittivity": 20.2, "refractive_index": 2.11, "principal_refractive_indices": [2.097, 2.107, 2.128], "birefringence": 0.031, "reflectance_below_the_gap": 0.127, "electronic_polarisability_Å3_per_formula_unit": 15.5, "static_permittivity_tensor": [[23.8, 0, 0.3], [0, 28.2, 0], [0.3, 0, 22.1]], "electronic_permittivity_tensor": [[4.44, 0, 0], [0, 4.4, 0], [0, 0, 4.53]], "born_charges_e": [{"site": "Sr", "mean": 2.56, "tensor": [[2.61, -0.05, 0.05], [0.07, 2.56, 0.03], [-0.04, 0.02, 2.49]]}, {"site": "Ga", "mean": 4.24, "tensor": [[4.27, -0.07, -0.22], [-0.11, 4.24, -0.02], [0.24, -0.03, 4.23]]}, {"site": "W", "mean": 6.04, "tensor": [[6.22, 0.63, 0.24], [0.6, 6.17, 0.11], [-0.04, -0.01, 5.73]]}, {"site": "O1", "mean": -2.51, "tensor": [[-2.92, 0.99, -0.13], [1.02, -2.88, 0.12], [-0.18, 0.09, -1.72]]}, {"site": "O2", "mean": -2.67, "tensor": [[-3.07, -1.25, -0.15], [-1.27, -3.1, -0.18], [-0.11, -0.09, -1.83]]}, {"site": "O3", "mean": -2.52, "tensor": [[-1.86, -0.08, 0.22], [-0.08, -1.78, -0.05], [0.23, 0.02, -3.92]]}], "infrared_active_frequencies_cm-1": [98, 101, 112, 131, 133, 138, 144, 150, 152, 209, 215, 220, 235, 252, 253, 258, 270, 272, 280, 283, 289, 296, 307, 313, 358, 380, 434, 589, 597, 616, 620, 627, 633], "permittivity_that_each_adds": [0.0, 0.06, 0.05, 0.08, 3.06, 0.0, 1.82, 0.03, 1.27, 2.07, 2.62, 0.0, 0.51, 0.03, 2.55, 0.13, 0.84, 0.03, 1.5, 0.34, 0.0, 0.98, 0.07, 0.83, 0.04, 0.01, 0.0, 0.02, 0.36, 0.07, 0.43, 0.0, 0.41], "other_optical_frequencies_cm-1": [27, 48, 54, 117, 128, 137, 137, 142, 162, 171, 246, 288, 289, 306, 377, 398, 406, 427, 579, 581, 592, 735, 825, 850], "highest_polar_longitudinal_frequency_cm-1": 770}, "structure": {"cell": {"a": 5.571, "b": 5.535, "c": 9.654, "beta": 125.16}, "sites": [["Sr", "4e", 0.2486, 0.0017, 0.7494], ["Ga", "2a", 0, 0, 0], ["W", "2d", 0.5, 0, 0.5], ["O", "4e", 0.2196, 0.2514, 0.4756], ["O", "4e", 0.2403, 0.7547, 0.4801], ["O", "4e", 0.2905, -0.001, 0.2475]], "relaxed_in": "r²SCAN+U (U = 3 eV on W)", "starting_structure": "a calculated one from the Alexandria database"}, "ground_state": {"method": "r²SCAN+U", "program": "dft", "energy_above_hull_meV_per_atom": 28, "magnetic_order": "ferromagnetic"}, "notes_on_the_results": {"notes": ["Of the 20.2 that the ions add to the mean permittivity, 3.06 comes from the vibration at 133 cm⁻¹ (kinetic energy 60% Sr, 17% W and 16% O), 2.62 from that at 215 cm⁻¹ (48% Ga and 39% O) and 2.55 from that at 253 cm⁻¹ (57% Ga and 38% O). The polar vibrations' mean frequency, weighted by what each adds and taken over inverse squares, is 193 cm⁻¹.", "The lowest optical vibration's kinetic energy is 66% O and 34% Sr, and the highest one's 100% O.", "The lowest vibration at Γ, at 27 cm⁻¹, is too near zero to tell whether the crystal would distort.", "Where the gap without exact exchange is narrow or closed, as it is here, HSE06's electronic permittivity can be far off.", "The structure's symmetry forbids piezoelectricity.", "For comparison, the crystal was relaxed again and calculated wholly in PBEsol, with a U of 6.2 eV on W. Its volume there is 0.6% smaller. Its gap on the k-mesh is then 1.85 eV. That gives a mean electronic permittivity of 4.78 and a static one of 25.2, with the lowest vibration at 48 cm⁻¹. That relaxation, and any run in PBEsol with phonons or Berry phases, count in this record's times, but not in its values.", "The remaining notes are on the crystal's structure and ground state.", "The lowest calculated mixture of competing phases rests on the fitted energy of W, with which that metal's compounds are usually off by 0.1 eV for each of its atoms, and seldom by over 0.3. Alloys and other metal-rich compounds of W are left out in r²SCAN+U, and one of them might lower the mixture."]}, "run_times": {"this_property": ["r²SCAN+U finite-difference Γ-point phonons with their ground state (20 atoms, 96 k-points, spin-polarised): 19 min on 16 vCPUs (Intel Xeon).", "r²SCAN+U single point with Berry-phase polarisation, 31 runs (20 atoms, 245 k-points, spin-polarised): 43 s to 3.1 min each on 16 vCPUs, summing to 54 min.", "HSE06 single point (20 atoms, 36 k-points, spin-polarised): 8.2 min on 16 vCPUs (Intel Xeon).", "HSE06 DFPT permittivity and Born charges with their ground state (20 atoms, 36 k-points, further k-points of its own for the field's response, spin-polarised): 8.6 min on 32 vCPUs (Intel Xeon).", "PBEsol+U single point, 4 runs (20 atoms, spin-polarised): from 12 s (24 k-points, light settings) to 27 s (36 k-points) on 4 vCPUs (Intel Xeon), summing to 76 s.", "PBEsol+U search for the lowest filling of the orbitals, 2 runs (20 atoms, 12 k-points, spin-polarised, light settings): 17 s to 3.6 min each on 4 vCPUs (Intel Xeon).", "PBEsol+U relaxation, 2 runs (20 atoms, spin-polarised): 24 s (150 k-points, 2 steps) and 50 s (36 k-points, 12 steps) on 16 vCPUs (Intel Xeon).", "PBEsol+U single point with band energies, 3 runs (20 atoms, 150 k-points, spin-polarised): from 19 s (bands at 20 k-points) to 45 s (bands at 93 k-points) on 16 vCPUs (Intel Xeon), summing to 90 s.", "PBEsol+U DFPT Γ-point phonons, permittivity and Born charges with their ground state (20 atoms, 75 k-points, further k-points of its own for the field's response, spin-polarised): 3.7 min on 16 vCPUs (Intel Xeon).", "Together these used 28 vCPU-hours."]}}